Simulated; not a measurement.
{"film": "HfN", "face": "HfN(100)", "precursor": "HfF4", "co_reactants": ["N2H4"], "about": "A calculated cycle of thermal atomic layer deposition (ALD), in growth on one face of the film itself, so it says nothing of nucleation on another material. Its values are calculated, and use a measurement only where they say so. The precursor and the process may never have been tried, and volatility wasn't calculated. * marks an adsorbed species, (g) a gas and (s) a solid. Formulas show which atoms are joined, and no multiple bonds.", "caveat": "In rev-vdW-DF2's tests of this slab with Cl, CO and an adatom, a finer k-mesh than the energies' moved an energy of adsorption by up to 0.02 eV (1.1%), a wider cell (where the site was the same) by 0.01 eV (0.6%), and more held layers by 0.07 eV (3.0%), where the percentages are of those energies' mean size. Its low work function can bring the program's warning of density in the vacuum, but 7.5 Å more vacuum moved the energies of NH₃, NH₂ and Br by at most 0.001 eV (0.1% of their binding). Vibrations are taken on a rigid slab, so by the reduced mass the stretch of a bond to one of its N, other than H's, can be a quarter or more too low.", "series": ["Thermal ALD on HfN(100) with N2H4, in which the metal's precursor changes", "Thermal ALD on HfN(100) from HfF4, in which the co-reactant changes", "Thermal ALD from HfF4 and N2H4, in which the film or its face changes"], "conditions": "HfF4 at 10 Pa for 2 s, then N2H4 at 100 Pa for 10 s, each followed by 5 s in vacuum. Single HfF4 units are in equilibrium with larger molecules, which are taken to land as such units with no barrier.", "method": {"slab": "The slab was cut from the crystal at rev-vdW-DF2's lattice (a = 4.529 Å), and is 6.9 Å thick, with its lowest 50% of atoms held and Hf and N outermost. In rev-vdW-DF2 it had the lowest surface energy of 6 endings with the film's own formula, of 6 low-index faces that aren't polar, each in its smallest cell.", "dft": "Plane-wave PAW DFT in our DFT code. Each adsorbed fragment and each step was calculated alone on a slab about 11 to 14 Å wide. Learned potentials proposed poses and paths, and rev-vdW-DF2 gave the structures and the adsorbates' harmonic vibrations. r²SCAN+rVV10, optB88-vdW and RPBE are single points on those. optB88-vdW is close kin to rev-vdW-DF2, so their agreement shows little. RPBE has no dispersion, and can leave a molecule unbound on those structures, which acts as a false barrier to its landing, so its kinetics means little for bulky precursors.", "network": "The steps were listed by rule: the loss of each ligand, the scissions of small fragments, chosen transfers of H and of ligands, and the ways to volatile products. A step outside that list may be faster. A metal complex or silane that any of our cycles doses is taken only in the pose in which it lands, even where a step makes it on the face. Some have a form that is lower by 0.2 to about 2 eV, so such a step can be far too slow. On a nitride the metal can also take one NH3, or a fragment of it, which may have fewer H as ligands leave. It keeps that while its other ligands leave in one assumed order. The metal and its N then join a nitride as at a kink, bare or with one adsorbed O, or in the further run with one halogen, and nitrides can grow in every run. No N bridges two adsorbed metal atoms, and the slab's own N can be bonded to, but leaves only by way of the solid. An amine or a hydrazine gives the metal N only by breaking on the face. For crowding, species with only N, H and the metal count as a co-reactant's, whichever reactant brought their N.", "rates": "Harmonic transition-state theory, on the adsorbates' own modes less a saddle's lowest, with those under 50 cm⁻¹ raised to that, and ideal gases with their full entropy. There's no tunnelling, and equivalent paths count once. Diffusion and a molecule's landing in its adsorbed state are assumed to have no barrier. An atom joins or leaves a solid, with no barrier, as a bare adatom. On a flat face a lone one usually lies well above the solid, so the last ligand may leave more easily at a real step or island. A metal atom can also do so with one of the face's O, as at a kink, and in a further run with one halogen. Either can give etching, which may or may not be real. Where DFT's layers of a compound film's own elements, or of Al or Zn, gather into islands, atoms also pass straight between those and the solids, which can speed etching as well as growth, though a step's values are a lone adatom's. Other atoms first have to leave theirs.", "simulation": "Our own mean-field rate equations, with 15 sites a nm² and nothing fitted to measurements, ran from the clean face for up to 100 cycles. Residues can go on building up for thousands, so even a growth that isn't marked as still changing may later fall, or stop. By-products never return, one with a metal, Si or B but no C or H leaves no faster than its vapour pressure in that functional allows (where it isn't also a reactant, and the calculated solids and 100 Pa of O2 can make it up; RPBE's is often many powers of ten above the others', and can give false etching), and the face keeps its structure. In a cycle, residues stay on top and block the face, and a solid that their chemical potentials favour is only noted. The precursor was also run by itself, on the steps that all its cycles on this face share, and once more with its metal's carbides, nitrides, oxides and phosphides free to grow and one atomic layer of the film within reach. Any carbon of its own can also become graphite, with no barrier, in a third such run, and in no other. In those three its own O, and its N except on a nitride, are crowded as its other fragments are. No other solid has a surface of its own, so the model can miss the growth of an oxide that ends a real window. The cycles ended sooner only where they repeated exactly, or were very slow to integrate. Any others are marked as still changing if their deposit varied by over 5% plus 0.005 atoms a nm² in the last 30, unless they swing. A swing's mean can depend on the time steps. The metal and each calculated compound of the film's two elements can grow, with no barrier to nucleation or to mixing, though a bare metal atom reaches a compound only through its pure solid, and one atomic layer of the earlier film can react in each cycle, or in the whole of a reactant's run by itself. Many windows rest on that depth. Bare foreign adatoms that are under 1e-20 a site name no solid, unless the face also holds islands of them, or bare carbon chains.", "crowding": "A fragment's binding weakens as in DFT's layers of it, or of one with the same two or more atoms other than H, and steeply beyond the densest, which a small cell can make too sharp for a large ligand. Any other, and NH3, is raised by the layer's spreading pressure times its van der Waals footprint, and if it's volatile by at most its binding. Any attraction in DFT's layers is left out, unless single atoms gather into islands. A gas with a calculated vapour pressure counts as volatile above 1e-4 Pa, a sharp switch that can itself start or stop the growth. Only this cycle's own layers lend their curves, so another cycle on this face may crowd the same fragment differently. A molecule that may lie on top of the layer takes almost no room, so one that evaporates slowly can pile up past a layer. A metal complex's saddle is raised as its reactants are, and any other by the mean of its two sides. There are no hydrogen bonds between unlike species, so NH3 and H2O are hindered too much. In 5678 of our rev-vdW-DF2 calculations of a fragment or a saddle in a layer of another, made after this rule was chosen, the mean rise was 0.52 eV, and 0.80 eV by this rule, whose mean error was 0.50 eV (77% of the rises' mean size). 40% of those layers were of O, CO, Cl or F, and 75% on pure metals. A full layer can jam, since a step's products need their whole size in it, which can give a false lack of growth. Growth can be very sensitive to those sizes: making one residue 7% smaller cut one cycle's a hundredfold, and giving fragments that differ only in H their own sizes, in place of one, moved some onsets by over 200 K, in several functionals alike. The model also assumes that H crowds only H, that bare metal atoms crowd only each other, that a co-reactant's own O, N, halogen, Si, B, Al or Zn species crowd only each other (but for O beside a halide or oxide precursor), and that all the rest crowd each other. In DFT's layers those groups do crowd each other. The assumption stands in for a real layer's defects and for reactions on top of it, so the groups' amounts can add up to more than a real face holds. One further run has a single group."}, "checks_against_measurements": ["This model missed our pass mark against published processes (70% of each outcome right, and temperatures within 50 K, better than guessing their median and 75% in order). So did an earlier version, whose cases guided its changes. It ran at its own doses, on flat faces, and is fitted to no case, but wasn't built blind to any. Growth counted, self-limited or not, at any temperature that the paper tried, unless one foreign solid stayed favoured. The figures are rev-vdW-DF2's. Its new cases are too few for a pass. Of 6 processes that grew the metal, it grew it in 3, but all of those are just old cases with one more dose. In 6 that grew an oxide or a nitride, it grew no metal, but nothing else either. For 7 precursors, its temperatures of decomposition were a mean 219 K from the published ones (42% of the absolute temperature; +162 K with its sign), or 120 K (23%; +40 K) if their carbon can become graphite, against 85 K for guessing their median. Many of the published ones are only upper bounds, and one is disputed. On the old cases, which are no test of the changes, it grew the metal in 19 of the 24 that did (RPBE in 4, and rev-vdW-DF2 in 2 if every adsorbate crowds every other), and wrongly in 3 of the 11 that didn't. It was off by 78 K (16%; +58 K) in 18 lowest reported temperatures of growth, against 47 K for guessing, and by 267 K (50%; +255 K) in 8 of decomposition, or 126 K (24%; +37 K) with graphite, against 86 K. Temperatures outside 50 to 650 °C count as those ends, and without graphite 9 of the 15 precursors didn't decompose below 650 °C. Most of the processes that grew the metal burn the ligands of Ru, Rh or Ir, and none confirms the model's growth from a chloride, or of a silicide or an aluminide.", "The model also missed our pass mark on published processes for Co, Cu, Ni, Pt, W and four nitrides, with no silicide or aluminide among them. They were listed beforehand, but the model was then changed after runs on closely related cycles, and a few weren't calculated. In rev-vdW-DF2 it grew the metal in 13 of 15 that did (7 if every adsorbate crowds every other, and 4 in RPBE), though two of those were only a Cu precursor's own decomposition. The count stayed at 13 until more of nitrogen's steps were added, which made it 14, but that came after these results had been seen, so the gain is no test. It grew the metal in just 2 of 12 more that had been set aside as poorer tests. It grew a conducting nitride in 2 of 10 that did, and only from 450 °C. Of 28 that gave an oxide, another nitride or nothing, it wrongly grew the conductor in 11 (4 with that crowding), and nothing in 14. With O₂ or O₃ as the only co-reactant, all 12 processes of Co, Cu, Ni and W really gave oxides, but it gave the metal in 7. It was off by a mean 122 K (23% of the absolute temperature; +89 K with its sign) in 11 lowest reported temperatures of growth, most of all on the nitrides, against 79 K for guessing their median. In 11 temperatures of decomposition, many only bounds and none on Cu or Ni, it was off by 264 K (51%; +264 K), or 135 K (26%; +84 K) with graphite, against 66 K. Those figures count as 650 °C the 2 that didn't grow below that, and the 7 that didn't decompose (1 with graphite).", "Against the tabulated enthalpies of 26 whole reactions of 12 precursors (halides, carbonyls and RuO₄), for each molecule of precursor, the mean absolute error was 1.57 eV (47% of the mean size) in rev-vdW-DF2, 1.59 (47%) in r²SCAN+rVV10, 1.94 (57%) in optB88-vdW and 1.76 (52%) in RPBE. Every one was too far uphill in every method, so the methods' spread doesn't show this error. VASP repeated three of them in all but RPBE, and was a further 0.05 to 0.36 eV uphill (2% to 13% of the error). In rev-vdW-DF2, 93 differences between them of over 0.3 eV (5.1 on average) were 15% off, and 95% had the right sign. So rev-vdW-DF2 missed our pass mark (0.5 eV and 15%). For 3 that burn two precursors' ligands, the mean absolute error was 5.53 eV (8.9% of the mean size) in rev-vdW-DF2, 4.46 (7.1%) in r²SCAN+rVV10, 5.67 (9.1%) in optB88-vdW and 4.88 (7.8%) in RPBE. So rev-vdW-DF2 missed our pass mark (the same).", "Against 15 barriers of small molecules on Ru, Rh, Ir and NiAl, derived from measurements (three are those of functionals that match molecular beams, one of them RPBE), the mean absolute error was 0.41 eV (46% of the mean size) in rev-vdW-DF2, 0.50 (55%) in r²SCAN+rVV10, 0.35 (39%) in optB88-vdW and 0.16 (18%) in RPBE. On average rev-vdW-DF2 put the 7 from the gas 0.56 eV (77%) too low, the 5 splittings on the surface 0.29 eV (31%) too low and the 3 recombinations 0.28 eV (22%) too high. In rev-vdW-DF2, 29 differences between them of over 0.2 eV (0.87 on average) were 58% off, and 86% had the right sign. So rev-vdW-DF2 missed our pass mark (0.2 eV and 25%, with differences under 50% off and 85% right in sign). RPBE met it. Trends between faces are barely tested. No measured case had a halogen, a precursor or a large ligand, or was on Mo or a silicide.", "Against 9 binding energies of H, O and small molecules on Ru, Rh and Ir, derived from measurements, the mean absolute error was 0.33 eV (29% of the mean size) in rev-vdW-DF2, 0.49 (43%) in r²SCAN+rVV10, 0.33 (29%) in optB88-vdW and 0.29 (25%) in RPBE. In rev-vdW-DF2, all of them were too strong. RPBE's error is mostly that of NH₃ and two alkanes, which it binds too weakly or not at all. In rev-vdW-DF2, 7 differences between them of over 0.2 eV (0.61 on average) were 25% off, and 100% had the right sign. So rev-vdW-DF2 missed our pass mark (0.2 eV and 25%, with differences under 50% off and 85% right in sign). Trends between faces are barely tested. No measured case had a halogen, a precursor or a large ligand, or was on Mo or a compound."], "this_network": {"fragments": 59, "steps": {"with a saddle": 102, "with no saddle on their lowest proposed path": 10, "with an estimated top": 15, "dropped, since a fragment of theirs falls apart by itself": 4}, "layers": 7}, "how_steps_are_given": "Each functional's list is the reaction energy and the barrier (electronic, in eV), and log10 of the rate constant per second at 200, 300 and 400 °C. All are for the bare face, and count from reactants that lie apart, so crowding changes them. A rate is the constant times each reactant's coverage, and a landing's is for one site at its dose's pressure. The bonds and the prefactor are rev-vdW-DF2's, and the prefactor goes with the electronic barrier at 300 °C. The lists of fastest steps rank only scissions, chosen transfers and desorption, and not additions or most other reverse steps, which may be faster.", "cycle": {"simulation": "rev-vdW-DF2's at 625 °C", "outcome": "self-limited growth, off the film's composition", "its last cycle's balance for each Hf atom, to two figures, without traces but with side reactions, which an endless supply of gas can make huge": "2.5 HfF4(g) + 6.8e+07 N2H4(g) → 0.33 Hf3N4(s) + 1.5 HfF3(g) + 12 NHNH(g) + 4.7e+06 H2(g) + 2.4e+07 N2(g) + 8.7e+07 NH3(g) + 5.5 HF(g)", "route": "One closed route along that cycle's net flows, for one unit of Hf3N4. Others run beside it, so its net reaction needn't be the balance.", "net": {"reaction": "3 HfF4(g) + 6 N2H4(g) → Hf3N4(s) + 2 N2(g) + 4 NH3(g) + 12 HF(g)", "electronic energy, and free energy at 200, 300 and 400 °C with each gas at 1 bar, in eV": {"rev-vdW-DF2": [2.53, -3.56, -4.66, -5.77], "r²SCAN+rVV10": [2.33, -3.77, -4.86, -5.97], "optB88-vdW": [2.77, -3.33, -4.42, -5.53], "RPBE": [4.58, -1.51, -2.61, -3.72]}, "agreement": "The functionals agree on the sign at 300 °C, where they differ by up to 2.25 eV, or 54% of its mean size."}, "doses": [{"dose": "HfF4", "sum": "3 Hf3N4(s) + 3 HfF4(g) → 12 HfN(s) + 12 F*", "steps": [{"step": "HfF4(g) → HfF4*", "times": "3", "rev-vdW-DF2": [-3.23, 0.0, 3.7, 3.7, 3.6], "r²SCAN+rVV10": [-3.99, 0.0, 3.3, 3.6, 3.6], "optB88-vdW": [-3.47, 0.0, 3.7, 3.7, 3.6], "RPBE": [-2.07, 0.0, 3.7, 3.7, 3.6]}, {"step": "HfF4* → HfF3* + F*", "times": "3", "rev-vdW-DF2": [0.37, 1.23, 0.0, 2.3, 3.9], "r²SCAN+rVV10": [0.34, 1.29, -0.6, 1.8, 3.5], "optB88-vdW": [0.33, 1.2, 0.3, 2.5, 4.1], "RPBE": [0.2, 1.19, 0.4, 2.6, 4.2], "bonds_at_the_saddle": "Hf–F 3.81 Å", "log10_prefactor": 13.1}, {"step": "Hf3N4(s) → 3 HfN(s) + N*", "times": "3", "reaction_energy_eV": {"rev-vdW-DF2": 1.29, "r²SCAN+rVV10": 1.35, "optB88-vdW": 1.24, "RPBE": 0.97}}, {"step": "HfF3* + N* → HfNF3*", "times": "3", "rev-vdW-DF2": [-2.65, 0.49, 7.2, 8.1, 8.8], "r²SCAN+rVV10": [-2.71, 0.63, 5.8, 7.0, 7.8], "optB88-vdW": [-2.59, 0.52, 6.9, 7.9, 8.6], "RPBE": [-2.42, 0.54, 6.7, 7.7, 8.4], "bonds_at_the_saddle": "Hf–N 3.00 Å", "log10_prefactor": 12.5}, {"step": "HfNF3* → HfNF2* + F*", "times": "3", "rev-vdW-DF2": [0.61, 1.23, -0.1, 2.2, 3.8], "r²SCAN+rVV10": [0.71, 1.36, -1.5, 1.0, 2.8], "optB88-vdW": [0.6, 1.24, -0.2, 2.1, 3.8], "RPBE": [0.46, 1.23, 0.0, 2.2, 3.8], "bonds_at_the_saddle": "Hf–F 3.72 Å", "log10_prefactor": 13.0}, {"step": "HfNF2* → HfNF* + F*", "times": "3", "rev-vdW-DF2": [0.38, 1.21, 0.3, 2.6, 4.1], "r²SCAN+rVV10": [0.27, 1.15, 1.0, 3.1, 4.6], "optB88-vdW": [0.29, 1.12, 1.3, 3.4, 4.8], "RPBE": [0.17, 1.12, 1.2, 3.3, 4.8], "bonds_at_the_saddle": "Hf–F 3.66 Å", "log10_prefactor": 13.2}, {"step": "HfNF* → HfN* + F*", "times": "3", "rev-vdW-DF2": [0.4, 1.11, 0.9, 3.0, 4.4], "r²SCAN+rVV10": [0.47, 1.2, -0.1, 2.1, 3.7], "optB88-vdW": [0.39, 1.1, 1.0, 3.0, 4.5], "RPBE": [0.26, 1.11, 0.9, 2.9, 4.4], "bonds_at_the_saddle": "Hf–F 3.52 Å", "log10_prefactor": 12.7}, {"step": "HfN* → HfN(s), as at a kink, with no saddle by assumption", "times": "3", "reaction_energy_eV": {"rev-vdW-DF2": -3.27, "r²SCAN+rVV10": -3.31, "optB88-vdW": -3.12, "RPBE": -2.89}}]}, {"dose": "N2H4", "sum": "12 HfN(s) + 6 N2H4(g) + 12 F* → 4 Hf3N4(s) + 2 N2(g) + 4 NH3(g) + 12 HF(g)", "steps": [{"step": "N2H4(g) → N2H4*", "times": "6", "rev-vdW-DF2": [-1.44, 0.0, 5.2, 5.1, 5.1], "r²SCAN+rVV10": [-1.6, 0.0, 5.2, 5.1, 5.1], "optB88-vdW": [-1.5, 0.0, 5.2, 5.1, 5.1], "RPBE": [-0.61, 0.0, 5.2, 5.1, 5.1]}, {"step": "N2H4* → NH2NH* + H*", "times": "6", "rev-vdW-DF2": [-0.71, 0.67, 7.0, 8.0, 8.7], "r²SCAN+rVV10": [-1.02, 0.65, 7.3, 8.2, 8.9], "optB88-vdW": [-0.89, 0.71, 6.6, 7.7, 8.4], "RPBE": [-0.9, 0.72, 6.5, 7.6, 8.4], "bonds_at_the_saddle": "N–H 1.39 Å", "log10_prefactor": 13.9}, {"step": "NH2NH* → NHNH* + H*", "times": "2", "rev-vdW-DF2": [-0.29, 1.02, 3.6, 5.1, 6.3], "r²SCAN+rVV10": [-0.49, 1.08, 2.9, 4.6, 5.8], "optB88-vdW": [-0.43, 0.99, 3.8, 5.3, 6.4], "RPBE": [-0.38, 1.09, 2.8, 4.5, 5.7], "bonds_at_the_saddle": "N–H 1.54 Å", "log10_prefactor": 14.1}, {"step": "NH2NH* → NH2* + NH*", "times": "4", "rev-vdW-DF2": [-1.36, 0.67, 7.0, 8.2, 9.0], "r²SCAN+rVV10": [-1.69, 0.71, 6.6, 7.8, 8.7], "optB88-vdW": [-1.54, 0.59, 7.9, 8.9, 9.6], "RPBE": [-1.55, 0.64, 7.4, 8.5, 9.3], "bonds_at_the_saddle": "N–N 1.89 Å", "log10_prefactor": 14.1}, {"step": "NHNH* → NHN* + H*", "times": "2", "rev-vdW-DF2": [0.34, 1.3, 0.6, 2.8, 4.3], "r²SCAN+rVV10": [0.17, 1.33, 0.3, 2.5, 4.1], "optB88-vdW": [0.23, 1.3, 0.7, 2.8, 4.4], "RPBE": [0.28, 1.33, 0.4, 2.6, 4.1], "bonds_at_the_saddle": "N–H 1.61 Å", "log10_prefactor": 14.2}, {"step": "NHN* → N2* + H*", "times": "2", "rev-vdW-DF2": [-0.25, 0.89, 5.3, 6.6, 7.6], "r²SCAN+rVV10": [-0.19, 0.91, 5.1, 6.5, 7.5], "optB88-vdW": [-0.29, 0.9, 5.2, 6.6, 7.5], "RPBE": [-0.56, 0.93, 4.9, 6.3, 7.3], "bonds_at_the_saddle": "N–H 1.42 Å", "log10_prefactor": 14.5}, {"step": "N2* → N2(g)", "times": "2", "rev-vdW-DF2": [0.69, 0.69, 8.0, 9.2, 9.9], "r²SCAN+rVV10": [0.78, 0.78, 7.1, 8.4, 9.3], "optB88-vdW": [0.75, 0.75, 7.4, 8.7, 9.5], "RPBE": [0.34, 0.34, 11.7, 12.2, 12.5], "log10_prefactor": 15.2}, {"step": "NH2* + NH* → NH3* + N*", "times": "4", "rev-vdW-DF2": [1.4, 1.4, -1.7, 1.1, 3.0], "r²SCAN+rVV10": [1.51, 1.51, -2.9, 0.1, 2.2], "optB88-vdW": [1.45, 1.45, -2.3, 0.6, 2.6], "RPBE": [1.52, 1.52, -2.9, 0.0, 2.1], "bonds_at_the_saddle": "N–H 1.44 Å, N–H 1.26 Å", "log10_prefactor": 13.4}, {"step": "3 HfN(s) + N* → Hf3N4(s)", "times": "4", "reaction_energy_eV": {"rev-vdW-DF2": -1.29, "r²SCAN+rVV10": -1.35, "optB88-vdW": -1.24, "RPBE": -0.97}}, {"step": "NH3* → NH3(g)", "times": "4", "rev-vdW-DF2": [1.07, 1.07, 4.5, 6.3, 7.5], "r²SCAN+rVV10": [1.17, 1.17, 3.4, 5.4, 6.7], "optB88-vdW": [1.11, 1.11, 4.1, 5.9, 7.2], "RPBE": [0.59, 0.59, 9.6, 10.5, 11.1], "log10_prefactor": 15.7}, {"step": "F* + H* → HF(g)", "times": "12", "note": "No minimum was found for HF*, whose pieces stand for it.", "rev-vdW-DF2": [2.79, 2.79, -15.1, -9.9, -6.2], "r²SCAN+rVV10": [3.29, 3.29, -20.5, -14.3, -10.0], "optB88-vdW": [3.04, 3.04, -17.7, -12.0, -8.0], "RPBE": [2.66, 2.66, -13.8, -8.7, -5.2], "log10_prefactor": 14.7}]}]}, "competing_reactions": {"fastest_steps_of_each_reactant_and_ligand": {"HfF4*": [{"step": "HfF4* → HfF3* + F*", "values": "as above"}, {"step": "HfF4* + H* → HfF3* + F* + H*", "note": "Its top isn't a converged saddle, but is held where a learned potential's was. No minimum was found for HF*, whose pieces stand for it.", "rev-vdW-DF2": [0.37, 2.67, -15.2, -10.2, -6.6], "r²SCAN+rVV10": [0.34, 3.04, -19.2, -13.4, -9.3], "optB88-vdW": [0.33, 2.84, -17.0, -11.6, -7.8], "RPBE": [0.2, 2.6, -14.5, -9.5, -6.0], "log10_prefactor": 13.4}, {"step": "HfF4* → HfF4(g)", "rev-vdW-DF2": [3.23, 3.23, -16.5, -10.6, -6.6], "r²SCAN+rVV10": [3.99, 3.99, -24.5, -17.3, -12.2], "optB88-vdW": [3.47, 3.47, -19.0, -12.7, -8.4], "RPBE": [2.07, 2.07, -4.0, -0.4, 2.2], "log10_prefactor": 17.8}], "N2H4*": [{"step": "N2H4* → 2 NH2*", "rev-vdW-DF2": [-2.72, 0.23, 11.7, 12.0, 12.2], "r²SCAN+rVV10": [-3.13, 0.28, 11.2, 11.6, 11.9], "optB88-vdW": [-2.89, 0.19, 12.2, 12.4, 12.6], "RPBE": [-2.78, 0.22, 11.8, 12.1, 12.3], "bonds_at_the_saddle": "N–N 1.69 Å", "log10_prefactor": 14.0}, {"step": "N2H4* → NH2NH* + H*", "values": "as above"}, {"step": "N2H4* → N2H4(g)", "rev-vdW-DF2": [1.44, 1.44, 2.5, 5.0, 6.8], "r²SCAN+rVV10": [1.6, 1.6, 0.9, 3.7, 5.6], "optB88-vdW": [1.5, 1.5, 2.0, 4.6, 6.4], "RPBE": [0.61, 0.61, 11.4, 12.4, 13.0], "log10_prefactor": 17.7}]}, "the_precursor_alone": {"about": "One dose and purge of the precursor on the clean face at 400 °C, in rev-vdW-DF2's simulation.", "gases_given_off_less_taken_up_per_nm2": {"HfF4(g)": -3.5, "HfF3(g)": 0.0072}, "left_on_each_nm2": {"HfF4*": 3.5}, "one_of_its_routes": "HfF4(g) → HfF4*", "steps": [{"step": "HfF4(g) → HfF4*", "values": "as above"}]}, "by_thermodynamics": {"about": "Each reactant's most favourable overall reaction by itself or with the film, whatever its rate, among the calculated solids and this network's gases, by rev-vdW-DF2's free energy at 300 °C.", "HfF4": {"reaction": "HfF4(g) → HfF4(s)", "electronic energy, and free energy at 200, 300 and 400 °C with each gas at 1 bar, in eV": {"rev-vdW-DF2": [-1.99, -0.91, -0.7, -0.5], "r²SCAN+rVV10": [-2.72, -1.64, -1.43, -1.23], "optB88-vdW": [-2.29, -1.21, -1.0, -0.8], "RPBE": [-0.54, 0.53, 0.74, 0.95]}, "agreement": "The functionals disagree on the sign at 300 °C, where they differ by up to 2.17 eV, or 224% of its mean size."}, "N2H4": {"reaction": "6 HfN(s) + N2H4(g) → 2 Hf3N4(s) + 2 H2(g)", "electronic energy, and free energy at 200, 300 and 400 °C with each gas at 1 bar, in eV": {"rev-vdW-DF2": [-2.04, -2.77, -2.83, -2.89], "r²SCAN+rVV10": [-2.75, -3.48, -3.53, -3.6], "optB88-vdW": [-2.42, -3.15, -3.21, -3.27], "RPBE": [-1.13, -1.86, -1.92, -1.98]}, "agreement": "The functionals agree on the sign at 300 °C, where they differ by up to 1.61 eV, or 56% of its mean size."}}, "decomposition_in_the_gas": {"method": "Single points in Gaussian bases in our DFT code, on PBE0-D3(BJ) structures, for the single steps that a search with the learned potential OrbMol-v2 found likeliest. Saddles have transition-state theory's rates, and bonds that break without one a ceiling, from rejoining at every collision. The rates are for 10 Pa of the vapour in 100 Pa of N2, and are forward ones alone, so less is lost where the products rejoin. Surfaces, chains and routes of several steps aren't counted, and can be far faster. Against 5 measured rates of silanes' and aluminium alkyls' eliminations at high pressure, the rates were off by a mean factor of 18.1 in ωB97M-V, 19.8 in PBE0-D3(BJ) and 86.0 in r²SCAN-D4. As free-energy barriers, in ωB97M-V, 8 differences between them of over 0.2 eV (0.68 on average) were 29% off, and 100% had the right sign. So ωB97M-V missed our pass mark (tenfold, with differences under 50% off and 85% right in sign). No transition metal's rate was checked, nor the slowing at low pressure. These rates aren't in the simulation.", "HfF4": {"fastest_at_400_°C": "HfF4 → HfF3 + F", "doubts": ["Some of these results are doubtful; see the notes after them."], "log10 of a ceiling on the calculated channels' forward rate per second at 200, 300 and 400 °C": {"ωB97M-V": [-55.9, -43.1, -34.3], "PBE0-D3(BJ)": [-54.0, -41.6, -33.0], "r²SCAN-D4": [-55.5, -42.9, -34.1], "ωB97M(2)": [-55.4, -42.7, -33.9], "CCSD(T)": [-57.0, -43.9, -35.0]}, "notes_on_the_results": {"doubts": ["The splitting of Hf2F8 isn't counted as decomposition. In ωB97M-V, 4.24% of the formula units in 10 Pa are single HfF4 at 100 °C, and 100% at 400 °C. The total lacks their reactions with each other, and the oligomers' own channels."]}}, "N2H4": {"fastest_at_400_°C": "N2H4 → 2 NH2", "doubts": ["The total lacks N2H4 → NHNH + H2, which has no rate but may be faster."], "log10 of a ceiling on the calculated channels' forward rate per second at 200, 300 and 400 °C": {"ωB97M-V": [-16.7, -11.6, -8.0], "PBE0-D3(BJ)": [-16.1, -11.1, -7.6], "r²SCAN-D4": [-13.5, -9.0, -5.9], "ωB97M(2)": [-16.8, -11.7, -8.1], "CCSD(T)": [-15.6, -10.7, -7.3]}}}}, "simulated_growth": {"about": "Simulated every 25 °C. Growth is the metal's atoms a nm² in the last cycle, and counts from 0.15. It's unlimited, as in chemical vapour deposition, if it's over 30 or if a dose of the precursor by itself still deposits over a quarter as much after 200 to 1,900 s of it, on the shared steps, which lack any traps or routes that this cycle's add. That deposit may then still be changing, by tenfold or more. What one reactant deposits otherwise is named at about that share, and etching is a net loss of the metal. Such rates assume an endless supply of gas. Self-limited growth needn't be saturated, since the cycle may clear the residues that stop a reactant by itself. A window is where growth is self-limited, the metal's share of the deposit is within 9 at.% of the film's, the precursor doesn't go on depositing with its residues, and no foreign solid is named. One is named only if it's favoured at the end of every dose (in unlimited growth, of the precursor's), among the elements and the incomplete set of compounds, nearly all binary, that were calculated. The face also has to hold over one atom a nm² of each of its foreign elements, even if only in whole ligands, so a solid may be favoured within a window too. Of several, the one that gains most for each of its atoms is named, though another may be more stable. Where the cycles swing, and no solid passes that test in all of them, one that passes it in over half of them is named. Here a deposit with over 7 N for 6 Hf is off the film's composition too, since Hf3N4 would otherwise count as HfN. All four functionals put every checked deposition from a halide, a carbonyl or RuO4 too far uphill, by about half of its enthalpy's mean size, so a lack of growth, or etching, may be false even where they agree.", "doubt": "On a nitride the model has only some of the states through which a real cycle may run, and the metal has to lose its halogens and organic ligands before it joins the film. That can decide the outcome, so a lack of growth may be false. In rev-vdW-DF2 a deposit of another composition grows at 625 to 650 °C, which doesn't count as the film. At 625 °C the solids gain 1.3 N for each Hf. In rev-vdW-DF2 HfF4's dose is over 10,000 times its vapour pressure at 50 to 225 °C, so it would probably just condense there. The model doesn't let it, so any growth there may be false. Near or below the simulated amounts of NH2*, DFT's layers rebuild the face or react, so their saturation is unsure, and a real face may go on reacting.", "rev-vdW-DF2": {"outcomes": {"50 to 600 °C": "no growth of HfN", "625 to 650 °C": "self-limited growth, off the film's composition"}, "°C": [100, 150, 200, 250, 300, 350, 400], "Hf in a cycle": [0, 0, 0, 0, 0, 0, 0], "N in a cycle": [0, 0, 0, 0, 0, 0, 0], "Hf from the precursor alone": [0, 0, 0, 0, 0, 0, 0], "at_400_°C_where_the_cycles_give_no_growth": {"left_on_each_nm2": {"Hf(NH)F4*": 3.2}, "most_limiting_step": "F* + H* → HF(g), in the dose and purge of N2H4. Its barrier on the bare face is 2.79 eV. Made ten times faster both ways, it raises the growth a few cycles later from 0.00059 to 0.003, the most of 39 tried that pile up no residue. Over the last 20 of 200 more cycles the mean growth is 0.003 with that haste, and 0.00059 without."}}, "r²SCAN+rVV10": {"outcomes": {"50 to 625 °C": "no growth of HfN", "650 °C": "self-limited growth, off the film's composition"}, "°C": [100, 150, 200, 250, 300, 350, 400], "Hf in a cycle": [0, 0, 0, 0, 0, 0, 0], "N in a cycle": [0, 0, 0, 0, 0, 0, 0], "Hf from the precursor alone": [0, 0, 0, 0, 0, 0, 0], "at_400_°C_where_the_cycles_give_no_growth": {"left_on_each_nm2": {"Hf(NH)F4*": 3.2, "NH*": 1.5, "NH2*": 0.12, "H*": 0.061}, "most_limiting_step": "F* + H* → HF(g), in the dose and purge of N2H4. Its barrier on the bare face is 3.29 eV. Made ten times faster both ways, it raises the growth a few cycles later from 4.2e-06 to 2.2e-05, the most of 33 tried that pile up no residue. Over the last 20 of 200 more cycles the mean growth is 2.2e-05 with that haste, and 4.2e-06 without."}}, "optB88-vdW": {"outcomes": {"50 to 550 °C": "no growth of HfN", "575 to 650 °C": "self-limited growth, off the film's composition"}, "°C": [100, 150, 200, 250, 300, 350, 400], "Hf in a cycle": [0, 0, 0, 0, 0, 0, 0], "N in a cycle": [0, 0, 0, 0, 0, 0, 0], "Hf from the precursor alone": [0, 0, 0, 0, 0, 0, 0], "at_400_°C_where_the_cycles_give_no_growth": {"left_on_each_nm2": {"Hf(NH)F4*": 3.2, "NH*": 0.089}, "most_limiting_step": "F* + H* → HF(g), in the dose and purge of N2H4. Its barrier on the bare face is 3.04 eV. Made ten times faster both ways, it raises the growth a few cycles later from 0.00016 to 0.00089, the most of 40 tried that pile up no residue. Over the last 20 of 200 more cycles the mean growth is 0.00089 with that haste, and 0.00016 without."}}, "RPBE": {"outcomes": {"50 to 600 °C": "no growth of HfN", "625 to 650 °C": "self-limited growth, off the film's composition"}, "°C": [100, 150, 200, 250, 300, 350, 400], "Hf in a cycle": [0, 0, 0, 0, 0, 0, 0], "N in a cycle": [0, 0, 0, 0, 0, 0, 0], "Hf from the precursor alone": [0, 0, 0, 0, 0, 0, 0], "at_400_°C_where_the_cycles_give_no_growth": {"left_on_each_nm2": {"Hf(NH)F4*": 3.2, "NH*": 0.51}, "most_limiting_step": "F* + H* → HF(g), in the dose and purge of N2H4. Its barrier on the bare face is 2.66 eV. Made ten times faster both ways, it raises the growth a few cycles later from 0.00041 to 0.0028, the most of 33 tried that pile up no residue. Over the last 20 of 200 more cycles the mean growth is 0.0028 with that haste, and 0.00041 without."}}, "rev-vdW-DF2, if every adsorbate crowds every other": {"50 to 425 °C": "no growth of HfN", "450 to 650 °C": "self-limited growth, off the film's composition"}, "rev-vdW-DF2, if a metal atom can join or leave the film with one halogen, as at a kink": {"50 to 600 °C": "no growth of HfN", "625 to 650 °C": "self-limited growth, off the film's composition"}}, "one_simulated_cycle": {"about": "Cycle 5 of rev-vdW-DF2's simulation at 625 °C, on each nm². Only the largest amounts are given.", "doses": [{"dose": "HfF4", "gases_given_off_less_taken_up": {"HfF4(g)": -0.52, "HfF3(g)": 0.31}, "left_after_its_purge": {"F*": 4.5}, "change_in_solids": {"HfN(s)": 0.82, "Hf3N4(s)": -0.2}}, {"dose": "N2H4", "gases_given_off_less_taken_up": {"NH3(g)": 18000000, "N2H4(g)": -14000000, "N2(g)": 5000000, "H2(g)": 970000, "NHNH(g)": 2.5, "HF(g)": 1.1}, "left_after_its_purge": {"F*": 3.4}, "change_in_solids": {"HfN(s)": -0.82, "Hf3N4(s)": 0.27}}]}, "simulated_window_up_to_400_°C": {"rev-vdW-DF2": "none", "r²SCAN+rVV10": "none", "optB88-vdW": "none", "RPBE": "none", "agreement": "No functional has one.", "rev-vdW-DF2, if every adsorbate crowds every other": "none", "rev-vdW-DF2, if a metal atom can join or leave the film with one halogen, as at a kink": "none"}}